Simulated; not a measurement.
{"formula": "Sr12Bi4PN3", "space_group": "Im-3m", "property": "spin–orbit splittings at the band edges", "method": {"name": "r²SCAN with spin–orbit coupling", "program": "dft", "known_error": "In our tests on 11 semiconductors with no atom heavier than tellurium, r²SCAN's split-off energies were typically 5% under the measured ones (in Carrier and Wei, arXiv:cond-mat/0403409), while its gaps are usually too narrow, and its spin splittings have had only one test against measurement (Sakano et al., arXiv:1205.3005)."}, "notes": ["The bands, and so the gap, were made self-consistent with spin–orbit coupling, with no atom moved.", "The crystal has an inversion, which with time reversal keeps every level twofold, so no band's spins are split.", "The remaining notes are on the crystal's structure and ground state.", "The ground state's two gaps alone don't show whether spin–orbit coupling has inverted the bands.", "Without spin–orbit coupling, the gap in r²SCAN+rVV10 of a compound of Pb, Bi or Po can be far wider than the real one, as it is in PbTe and Bi₂Te₃.", "With spin–orbit coupling a gap in r²SCAN+rVV10 is usually too narrow, unless the bands are inverted, so it needn't be nearer the real one than the gap without."], "caution": "Some of these results are doubtful; see the notes after them.", "structure": {"cell": {"a": 10.656}, "sites": [["Sr", "12d", 0.25, 0, 0.5], ["Sr", "12e", 0.2653, 0, 0], ["Bi", "8c", 0.25, 0.25, 0.25], ["P", "2a", 0, 0, 0], ["N", "6b", 0, 0.5, 0.5]], "relaxed_in": "r²SCAN+rVV10", "starting_structure": "a calculated one from the Alexandria database"}, "values": {"r²SCAN_gap_without_the_coupling_eV": 0.62, "r²SCAN_gap_with_the_coupling_eV": 0.37, "valence_top_at": "Γ", "conduction_bottom_at": "Γ", "valence_spin_splitting_meV": 0, "valence_spin_splitting_coefficient_α_eV_Å": 0, "conduction_spin_splitting_meV": 0, "conduction_spin_splitting_coefficient_α_eV_Å": 0}, "ground_state": {"method": "r²SCAN+rVV10", "program": "dft", "energy_above_hull_meV_per_atom": 39, "magnetic_order": "none"}, "notes_on_the_results": {"notes": ["In so narrow a gap the coupling may have inverted the bands, which this calculation doesn't check.", "Without the coupling, the valence edge at Γ is a threefold level. With it, the second pair of levels there lies under 1 meV lower than the first, and the third 498 meV lower. The closest fit to one threefold level has a split-off energy of 498 meV. That doesn't count as a value, since without the coupling another level lies 1.04 eV lower, and the coupling here may be strong enough to mingle the two.", "Without the coupling, the conduction edge isn't a threefold level that lies clear of the other bands, so it gets no split-off energy."]}, "run_times": {"this_property": ["r²SCAN single point, 2 runs (20 atoms): 12 s (3×3×3 k-mesh) and 22 s (4×4×4 k-mesh) on 4 vCPUs (Intel Xeon).", "r²SCAN single point with band energies (20 atoms, 32 k-points, bands at 19 k-points): 15 s on 16 vCPUs (AMD EPYC).", "r²SCAN single point with band energies (20 atoms, 32 k-points, bands at 2 k-points): 22 s on 4 vCPUs (Intel Xeon).", "r²SCAN+SOC single point with band energies (20 atoms, 3×3×3 k-mesh, with a search for the band edges): 4.7 min on 16 vCPUs (Intel Xeon).", "Together these used 83 vCPU-minutes."]}}